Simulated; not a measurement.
{"formula": "RhIrTaO6", "space_group": "P4_2nm", "property": "Bader charges", "method": {"name": "r²SCAN, with Bader's analysis of the density", "program": "our DFT code", "known_error": "In our tests on over 100 crystals, our DFT code's and VASP's mean charges of an element differed by 0.01 e in the median, and by about 0.3 e at most, in perchlorates, where our DFT code's match a calculation with all the electrons."}, "notes": ["A Bader charge is not an oxidation state: in a salt it's usually smaller, and in an alloy it also counts how the atoms share the space.", "Our own script averages the atoms' charges, and gives any maximum of the density on a bond between two like atoms of a non-metal or metalloid to those atoms.", "Electrons between the atoms, as in an electride, count as an atom's unless the density has a maximum there.", "The values leave out spin–orbit coupling.", "The remaining notes are on the crystal's structure and ground state.", "Without a U, r²SCAN can turn an insulating oxide or halide with moments into a metal.", "The magnetic orders were compared without spin–orbit coupling, which is strong on Ir, and can change which is lowest.", "r²SCAN can give a metal moments that are too large, or that the real one lacks, and can choose the wrong order."], "values": {"mean_charges_e": {"Rh": 1.5, "Ir": 1.83, "Ta": 3.01, "O": -1.06}, "mean_basin_volumes_Å3": {"Rh": 11.6, "Ir": 12.2, "Ta": 9.1, "O": 11.1}}, "structure": {"cell": {"a": 4.646, "c": 9.204}, "sites": [["Rh", "2a", 0, 0, 0], ["Ir", "2a", 0, 0, 0.3383], ["Ta", "2a", 0, 0, 0.6692], ["O", "4c", 0.1951, 0.1951, 0.1707], ["O", "4c", 0.1965, 0.1965, 0.5077], ["O", "4c", 0.2016, 0.2016, 0.8302]], "relaxed_in": "r²SCAN", "starting_structure": "a calculated one from the Alexandria database"}, "ground_state": {"method": "r²SCAN", "program": "our DFT code", "energy_above_hull_meV_per_atom": 45, "magnetic_order": "ferromagnetic"}, "notes_on_the_results": {"notes": ["The remaining notes are on the crystal's structure and ground state.", "Spin–orbit coupling takes the ground state's density of states at the Fermi level from 0.04 to 0.01 per eV per atom."]}, "run_times": {"this_property": ["Our DFT code, r²SCAN single point with Bader charges (18 atoms, 512 k-points, spin-polarised): 42 s on 16 vCPUs (AMD EPYC)."]}}